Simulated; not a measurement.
{"formula": "TiNbZn", "space_group": "C2/m", "property": "relaxed structure and formation energy", "method": {"name": "r²SCAN", "program": "dft", "known_error": "On alloys and other crystals with few anions or none in our tests, it missed measured formation enthalpies by 0.05 eV per atom and volumes by 1.5% on average. Its competing phases and elements may have used any of our builds. Put on one zero, their energies agreed within 0.13 meV per atom in nine of ten, but about one magnetic run in fifty ended in another state."}, "notes": ["A learned potential took the relaxation's first steps, and DFT finished it. No distortion of lower symmetry was looked for, except any that an order of spins or orbitals brings, so the crystal may be unstable against one.", "The hull is built from a list of measured and predicted phases of these elements, in the same method. Most of those were relaxed by a learned potential and then loosely by DFT, which in a few left the potential's cell as it was.", "In our tests the cohesive energies of 22 transition metals missed by 0.4 eV per atom on average, and a compound carries its elements' errors in proportion.", "The states at the Fermi level are averaged over about 0.1 eV.", "The formation energy is relative to ω-Ti (lower in r²SCAN than its usual form), bcc Nb and hcp Zn.", "Our list of phases has no other structure of this formula, so none was compared.", "r²SCAN can give a metal moments that are too large, or that the real one lacks, and can choose the wrong order."], "structure": {"cell": {"a": 13.229, "b": 2.737, "c": 5.557, "beta": 102.02}, "sites": [["Ti", "4i", 0.1618, 0, 0.0784], ["Nb", "4i", 0.1613, 0, 0.5812], ["Zn", "4i", 0.5, 0, 0.2457]], "relaxed_in": "r²SCAN", "before_relaxation": {"source": "a calculated one from the Alexandria database", "space_group": "P-1", "cell": {"a": 2.825, "b": 5.445, "c": 6.793, "alpha": 100.39, "beta": 99.94, "gamma": 97.32}, "sites": [["Ti", "2i", 0.1772, 0.0847, 0.3308], ["Nb", "2i", 0.1402, 0.5832, 0.3281], ["Zn", "2i", 0.4949, 0.2461, 0.9985]]}}, "values": {"formation_energy_eV_per_atom": -0.101, "energy_above_hull_meV_per_atom": 74, "cohesive_energy_eV_per_atom": 4.3, "band_gap_eV": 0.0, "states_at_fermi_level_per_eV_per_atom": 0.64, "unenhanced_sommerfeld_coefficient_mJ_per_K2_per_mol_of_atoms": 1.5, "density_g_per_cm3": 6.96, "volume_Å3_per_atom": 16.4, "magnetic_order": "antiferromagnetic", "kind_of_order_is_decided_in_this_method": true, "net_moment_μB_per_formula_unit": 0.0, "dimensions_of_bonding": 3, "is_polar": false, "nearest_neighbours_Å": {"Zn–Zn": 2.73, "Nb–Nb": 2.74, "Ti–Ti": 2.74}, "neighbours": {"Ti": "4 Ti (2 at 2.74 and 2 at 2.99 Å), 4 Nb (1 at 2.76, 1 at 2.80 and 2 at 3.01 Å) and 4 Zn (2 at 2.84 and 2 at 2.85 Å) [cuboctahedron]", "Nb": "4 Nb (2 at 2.74 and 2 at 3.01 Å), 4 Ti (1 at 2.76, 1 at 2.80 and 2 at 3.01 Å) and 4 Zn (2 at 2.86 and 2 at 2.87 Å) [cuboctahedron]", "Zn": "4 Zn (1 at 2.73, 2 at 2.74 and 1 at 2.83 Å), 4 Ti (2 at 2.84 and 2 at 2.85 Å) and 4 Nb (2 at 2.86 and 2 at 2.87 Å) [cuboctahedron]"}, "lowest_mixture_of_other_formulas": [{"formula": "TiZn", "space_group": "P4/mmm", "share_of_atoms": 0.667, "formation_energy_eV_per_atom": -0.263, "structure_is_by_analogy": true}, {"formula": "Nb", "share_of_atoms": 0.333}], "energy_above_that_mixture_meV_per_atom": 74}, "notes_on_the_results": {"notes": ["The crystal's relaxation began in space group P-1 with 6 atoms in the primitive cell, and ended within 0.03 Å of the higher symmetry of space group C2/m."]}, "run_times": {"relaxation_and_ground_state": ["The learned potential PET-MAD, first guess at the structure, which DFT may not use (6 atoms): 13 s on 4 vCPUs (AMD EPYC).", "r²SCAN single point, 2 runs (6 atoms): 7 s (96 k-points, spin-polarised) and 8 s (384 k-points, light settings) on 4 vCPUs (AMD EPYC).", "r²SCAN single point, 31 runs (spin-polarised): from 7 s (6 atoms, 400 k-points, light settings) to 40 s (12 atoms, 210 k-points, light settings) on 16 vCPUs, summing to 8.1 min.", "r²SCAN relaxation, 6 runs (spin-polarised): from 37 s (12 atoms, 216 k-points, 9 steps) to 94 s (12 atoms, 504 k-points, 4 steps) on 16 vCPUs, summing to 5.5 min.", "r²SCAN single point, 6 runs (12 atoms, spin-polarised, light settings): from 31 s (200 k-points) to 47 s (192 k-points) on 16 vCPUs, summing to 4.1 min.", "r²SCAN single point with band energies (12 atoms, 504 k-points, bands at 634 k-points, spin-polarised): 61 s on 16 vCPUs (AMD EPYC).", "Together these used 5.0 vCPU-hours."]}}